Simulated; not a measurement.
{"formula": "Rb4PbO4", "space_group": "P-1", "property": "phonon spectrum", "method": {"name": "harmonic phonons by finite displacements in r²SCAN", "program": "The DFT code for the forces and phonopy 4.13 for the interpolation, with our own scripts for the force constants and sums", "known_error": "In our tests of r²SCAN on insulators without moments, the highest optical frequency at Γ, without any longitudinal shift, was typically 1.3% from the measured one (91 crystals) and the entropy at 298 K 1.2% (62), with nine in ten within about 6 and 4%, but one soft polar mode was 30% too low."}, "notes": ["The force constants are from frozen waves at 8 distinct wavevectors, on a superlattice that is at least 13 Å across.", "The LO–TO splitting is from Born charges and ε∞ found by perturbation theory with r²SCAN.", "The optical frequencies at Γ are without the shift of the longitudinal modes.", "The sums over the modes are given whether or not the crystal survives to each temperature, and leave out anharmonicity and thermal expansion.", "An instability between the calculated wavevectors could be missed, as could a weak one to a uniform strain.", "The Debye temperature is that of a Debye spectrum with the same mean frequency, and can lie far from the usual one, which rests on the sound waves.", "The dispersion's lines are in the reciprocal axes of the conventional cell, and run from Γ up to the wave that doubles the primitive cell. A point with * is interpolated, which is least sure for the lowest branches, and can make a real mode imaginary. At ζ = 0 the longitudinal modes have their shift for that direction.", "Wavevectors q are in the reciprocal axes of the conventional cell.", "The vibrations are calculated without spin–orbit coupling, which can shift them with such heavy atoms.", "The remaining notes are on the crystal's structure and ground state.", "The gap in r²SCAN is typically 20 to 30% too narrow, by our tests."], "values": {"has_imaginary_modes": false, "highest_frequency_cm-1": 565, "optical_frequencies_at_gamma_cm-1": [40, 46, 49, 53, 53, 61, 61, 64, 66, 70, 70, 73, 77, 79, 87, 88, 91, 93, 93, 96, 102, 102, 107, 114, 121, 122, 124, 148, 149, 153, 164, 172, 173, 196, 207, 210, 223, 229, 230, 248, 255, 274, 278, 488, 491, 493, 499, 512, 533, 558, 559], "highest_longitudinal_frequency_at_gamma_cm-1": 565, "frequencies_at_zone_boundary_cm-1": {"q = (0, 0, 1/2)": [22, 25, 30, 35, 42, 44, 45, 55, 57, 60, 64, 67, 69, 73, 74, 78, 78, 84, 87, 89, 91, 97, 99, 100, 108, 111, 116, 120, 121, 128, 147, 150, 154, 162, 170, 173, 207, 211, 222, 224, 232, 239, 252, 264, 276, 288, 490, 491, 498, 501, 538, 542, 558, 559], "q = (0, 1/2, 1/2)": [28, 36, 39, 43, 50, 50, 57, 57, 61, 64, 65, 67, 68, 71, 73, 75, 82, 84, 87, 88, 94, 96, 98, 102, 105, 106, 110, 111, 117, 120, 145, 153, 153, 158, 174, 176, 199, 208, 216, 219, 234, 246, 256, 260, 281, 283, 490, 497, 505, 510, 520, 540, 558, 558], "q = (1/2, 1/2, 0)": [32, 39, 40, 43, 49, 50, 53, 53, 55, 60, 65, 69, 70, 73, 75, 76, 77, 79, 82, 83, 86, 91, 97, 104, 105, 109, 110, 122, 122, 124, 145, 151, 156, 157, 159, 168, 198, 205, 218, 227, 231, 240, 248, 269, 279, 295, 493, 494, 500, 515, 518, 532, 558, 561], "q = (1/2, 1/2, 1/2)": [34, 35, 40, 44, 46, 50, 54, 54, 56, 60, 64, 67, 68, 75, 75, 76, 76, 78, 83, 85, 89, 97, 99, 100, 101, 106, 109, 113, 124, 125, 147, 149, 156, 157, 163, 166, 200, 206, 214, 220, 230, 246, 256, 266, 277, 294, 493, 497, 504, 511, 514, 535, 559, 560], "q = (0, 1/2, 0)": [34, 36, 41, 43, 50, 51, 55, 55, 59, 60, 62, 69, 70, 71, 75, 78, 80, 80, 83, 88, 92, 93, 98, 104, 106, 108, 114, 115, 118, 119, 147, 150, 156, 157, 170, 173, 199, 202, 220, 220, 234, 249, 256, 265, 273, 289, 491, 500, 501, 507, 524, 540, 557, 559], "q = (1/2, 0, 0)": [37, 39, 42, 46, 50, 51, 56, 57, 60, 61, 66, 69, 71, 72, 74, 80, 80, 81, 88, 88, 89, 92, 101, 102, 108, 110, 112, 112, 119, 122, 149, 151, 153, 163, 169, 169, 202, 203, 209, 216, 243, 246, 248, 261, 282, 290, 488, 495, 506, 513, 527, 535, 557, 560], "q = (1/2, 0, 1/2)": [39, 40, 41, 43, 49, 50, 53, 56, 60, 61, 63, 66, 68, 69, 78, 80, 80, 88, 88, 92, 95, 96, 98, 102, 103, 106, 111, 113, 118, 121, 148, 148, 158, 163, 168, 169, 202, 202, 208, 230, 231, 247, 258, 260, 271, 292, 487, 494, 511, 511, 519, 538, 558, 559]}, "dispersion_cm-1": {"(ζ, 0, 0)": {"ζ = 0": [0, 0, 0, 40, 46, 50, 53, 53, 61, 61, 64, 66, 70, 71, 73, 77, 79, 87, 89, 91, 93, 93, 99, 103, 105, 114, 117, 121, 124, 125, 148, 149, 153, 164, 172, 174, 203, 207, 211, 223, 229, 236, 255, 274, 277, 289, 488, 491, 499, 503, 533, 544, 558, 562], "ζ = 1/4*": [21, 23, 42, 45, 47, 51, 54, 56, 58, 60, 62, 64, 69, 71, 77, 77, 81, 85, 87, 88, 90, 97, 99, 103, 107, 111, 115, 117, 119, 125, 150, 151, 152, 163, 167, 174, 202, 206, 210, 218, 231, 243, 257, 265, 280, 290, 488, 493, 504, 506, 528, 542, 557, 561], "ζ = 1/2": [37, 39, 42, 46, 50, 51, 56, 57, 60, 61, 66, 69, 71, 72, 74, 80, 80, 81, 88, 88, 89, 92, 101, 102, 108, 110, 112, 112, 119, 122, 149, 151, 153, 163, 169, 169, 202, 203, 209, 216, 243, 246, 248, 261, 282, 290, 488, 495, 506, 513, 527, 535, 557, 560]}, "(0, ζ, 0)": {"ζ = 0": [0, 0, 0, 40, 46, 49, 53, 53, 61, 61, 66, 67, 70, 70, 73, 77, 81, 87, 88, 91, 93, 93, 97, 102, 103, 110, 114, 121, 124, 128, 148, 149, 153, 164, 172, 173, 196, 207, 223, 228, 229, 234, 255, 272, 274, 287, 491, 492, 499, 512, 533, 539, 558, 559], "ζ = 1/4*": [21, 24, 36, 42, 46, 50, 54, 55, 58, 60, 64, 68, 69, 71, 74, 76, 77, 84, 85, 88, 92, 98, 101, 103, 107, 108, 112, 117, 121, 123, 148, 149, 155, 161, 172, 173, 197, 204, 220, 221, 233, 244, 255, 269, 274, 288, 491, 495, 500, 511, 527, 540, 557, 559], "ζ = 1/2": [34, 36, 41, 43, 50, 51, 55, 55, 59, 60, 62, 69, 70, 71, 75, 78, 80, 80, 83, 88, 92, 93, 98, 104, 106, 108, 114, 115, 118, 119, 147, 150, 156, 157, 170, 173, 199, 202, 220, 220, 234, 249, 256, 265, 273, 289, 491, 500, 501, 507, 524, 540, 557, 559]}, "(0, 0, ζ)": {"ζ = 0": [0, 0, 0, 40, 46, 49, 53, 53, 61, 61, 64, 66, 70, 70, 74, 77, 79, 87, 88, 91, 93, 93, 99, 103, 105, 111, 114, 121, 124, 125, 148, 149, 153, 164, 172, 173, 207, 207, 221, 223, 229, 245, 255, 264, 274, 290, 490, 491, 499, 501, 533, 546, 558, 560], "ζ = 1/4*": [12, 14, 25, 39, 42, 45, 51, 53, 55, 63, 66, 67, 72, 74, 75, 77, 79, 82, 87, 89, 92, 94, 98, 104, 108, 110, 115, 120, 123, 127, 147, 150, 154, 163, 171, 173, 206, 209, 222, 223, 230, 242, 255, 263, 275, 289, 490, 491, 499, 501, 535, 545, 558, 559], "ζ = 1/2": [22, 25, 30, 35, 42, 44, 45, 55, 57, 60, 64, 67, 69, 73, 74, 78, 78, 84, 87, 89, 91, 97, 99, 100, 108, 111, 116, 120, 121, 128, 147, 150, 154, 162, 170, 173, 207, 211, 222, 224, 232, 239, 252, 264, 276, 288, 490, 491, 498, 501, 538, 542, 558, 559]}}, "density_of_states": {"bin_width_cm-1": 40, "percent_of_modes": [5, 26, 22, 9, 6, 9, 7, 2, 0, 0, 0, 0, 8, 6, 1]}, "mean_frequency_cm-1": 182, "mean_frequency_by_element_cm-1": {"Rb": 83, "Pb": 117, "O": 298}, "debye_temperature_of_the_mean_frequency_K": 349, "widest_gap_cm-1": 187, "branch_groups": [{"branches": 30, "range_cm-1": [0, 131], "kinetic_energy_percent": {"Rb": 76, "Pb": 17}}, {"branches": 6, "range_cm-1": [144, 177], "kinetic_energy_percent": {"O": 82, "Rb": 15}}, {"branches": 10, "range_cm-1": [196, 300], "kinetic_energy_percent": {"O": 94}}, {"branches": 6, "range_cm-1": [487, 550], "kinetic_energy_percent": {"O": 92}}, {"branches": 2, "range_cm-1": [557, 565], "kinetic_energy_percent": {"O": 99}}], "zero_point_energy_meV_per_atom": 33.9, "vibrational_free_energy_meV_per_atom": {"50 K": 33, "100 K": 27, "200 K": 3, "298 K": -31, "600 K": -178, "1000 K": -430}, "vibrational_entropy_J_per_K_mol_atoms": {"50 K": 6.8, "100 K": 16.0, "200 K": 28.9, "298 K": 37.7, "600 K": 54.2, "1000 K": 66.7}, "isochoric_heat_capacity_J_per_K_mol_atoms": {"50 K": 10.2, "100 K": 16.2, "200 K": 20.9, "298 K": 22.7, "600 K": 24.3, "1000 K": 24.7}, "isochoric_specific_heat_at_298_K_J_per_g_K": 0.333, "mean_on_site_force_constant_N_per_m": {"Rb": 41, "Pb": 351, "O": 108}, "rms_displacement_along_one_axis_at_298_K_Å": {"Rb": 0.15, "Pb": 0.11, "O": 0.151}, "rms_displacement_along_one_axis_at_0_K_Å": {"Rb": 0.053, "Pb": 0.035, "O": 0.073}, "rms_displacement_by_axis_at_298_K_Å": {"Rb": {"a": 0.143, "b": 0.149, "c": 0.156}, "Pb": {"a": 0.106, "b": 0.109, "c": 0.114}, "O": {"a": 0.147, "b": 0.148, "c": 0.155}}}, "structure": {"cell": {"a": 6.861, "b": 6.887, "c": 10.253, "alpha": 71.52, "beta": 78.94, "gamma": 66.95}, "sites": [["Rb", "2i", 0.2168, 0.4636, 0.1191], ["Rb", "2i", 0.2407, 0.2627, 0.5303], ["Rb", "2i", 0.2513, 0.9164, 0.3333], ["Rb", "2i", 0.2774, 0.0077, 0.9407], ["Pb", "2i", 0.2789, 0.6544, 0.7466], ["O", "2i", 0.0319, 0.8008, 0.8794], ["O", "2i", 0.121, 0.6645, 0.5893], ["O", "2i", 0.4648, 0.3413, 0.8545], ["O", "2i", 0.4707, 0.8457, 0.6899]], "relaxed_in": "r²SCAN", "starting_structure": "a calculated one from the Materials Cloud three-dimensional crystals database, as copied in the data set Massive Atomic Diversity"}, "ground_state": {"method": "r²SCAN", "program": "dft", "energy_above_hull_meV_per_atom": 0, "magnetic_order": "none"}, "notes_on_the_results": {"notes": ["The zone's boundary is listed only where a wave doubles the cell. The softest mode there has 63% of its kinetic energy on Rb and 28% on Pb, and moves the atoms mostly along b."]}, "run_times": {"this_property": ["r²SCAN single point, 244 runs: from 9 s (18 atoms, 96 k-points) to 1.9 min (36 atoms, 48 k-points) on 16 vCPUs, summing to 2.4 h.", "r²SCAN DFPT permittivity and Born charges with their ground state (18 atoms, 40 k-points, further k-points of its own for the field's response): 38 s on 16 vCPUs (AMD EPYC).", "phonopy, phonon spectrum and thermal properties from given force constants (18 atoms): 6 s on 4 vCPUs (AMD EPYC).", "phonopy, phonon density of states from given force constants (18 atoms): 3 s on 4 vCPUs (AMD EPYC).", "phonopy, phonon dispersion from given force constants (18 atoms): 1 s on 4 vCPUs (AMD EPYC).", "Together these used 38 vCPU-hours."]}}